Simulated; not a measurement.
{"material": "amorphous SiO₂/largely crystalline HfO₂ with an oxide layer of 50% Ce and 50% W", "family": "dipole layers between amorphous silica and largely crystalline hafnia", "design": {"dopant": "Ce", "codopant": "W", "share": 50}, "added_cations_1e14_per_cm2": {"Ce": 3.63, "W": 3.63}, "method": "Learned potentials made this structure. NEP89 quenched the two films, and PET-MAD relaxed them, and then, with every mass set to 25 u, melted the middle of the stack at 5000 K, held it at 3200 K for 4.5 ps, cooled it to 1400 K in 9 ps and then to 100 K, and relaxed it. r²SCAN at 500 eV (PAW, Γ point, dipole correction) then relaxed it for up to 12 steps, towards 0.12 eV/Å. Atoms tagged 0 stayed where the potentials put them, and those tagged 2 moved as one body. The undoped stacks' and crystalline oxides' values were calculated beforehand in the DFT code, with the same PAW files. A threshold shift is the vacuum step of a blank, which is the same stack with a layer of HfO₂, less this stack's.", "check_against_measurements": "This method missed its check: for six elements, differences between mean shifts were 0.32 V off, where 0.25 was allowed and predicting no change gives 0.44. That supports a large change's direction, and not its size. The other quantities are unchecked. No measured shift was compared for Ce. No measured shift was compared for W.", "limits": "There is no silicon channel, gate metal or fixed charge, and the layer was put at the interface by hand. The potentials have no explicit long-range electrostatics. PET-MAD's energies favour large dipoles more than r²SCAN's do, so it probably exaggerates differences between layers. The slab's free faces can set its gap. The melt's height is fixed by an assumed volume for each oxide, which the added thickness mostly repeats.", "note": "This is one small glass. Its step scatters from glass to glass by 0.6 to 1.2 V, depending on the layer, so only the mean of many is a prediction. A state's shares are as the DFT code divides it among the atoms, and another division would give other shares.", "zero_of_the_shifts": "The blank only adds HfO₂ to HfO₂, which should shift nothing, yet its vacuum step lies 0.26 ± 0.05 V from that of the stack with no layer, for an unknown cause. So the zero of these shifts is unsure by about that much, and those from the blank were mostly more negative than the measured ones.", "threshold_shift_of_all_cells_V": {"mean": -0.465, "standard_error": 0.059, "cells": 124, "mean_from_the_stack_with_no_layer": -0.196}, "r2SCAN": {"vacuum_step_hafnia_less_silica_eV": -1.005, "slab_gap_eV": 1.911, "highest_filled_state_shares": {"Si": 0.01, "O": 0.93, "Hf": 0.02, "W": 0.01, "Ce": 0.04}, "lowest_empty_state_shares": {"Si": 0.0, "O": 0.04, "Hf": 0.0, "W": 0.0, "Ce": 0.96}, "threshold_shift_V": -0.827, "largest_force_left_eV_per_angstrom": 0.108, "dopants": {"Ce": {"effective_coordination_number": 4.78, "oxygen_bond_angstrom": 2.219, "share_of_its_oxygens_on_Si": 0.21, "share_of_its_oxygens_on_Hf": 0.42}, "W": {"effective_coordination_number": 4.71, "oxygen_bond_angstrom": 1.838, "share_of_its_oxygens_on_Si": 0.21, "share_of_its_oxygens_on_Hf": 0.37}}, "Si_O_Si_bridges": 43, "oxygens_on_one_Si": 10, "O_O_bonds": 0}, "structure_from_the_learned_potentials": {"cell_angstrom": [10.5, 10.5, 30.0], "elements": "Si O O O O Si O Si O O O O O O O O Si O O O O Si Si O Si Si Si Si O O O O O O O O O Si O O O Si Si O O O Si O Si Si Si Si O O Si O O O O O O O Si Si O O Si Si O Si O O Hf O O O Hf O O Hf O Hf Hf Hf O O O Hf Hf Hf O O O O O O O O O O O Hf O Hf Hf O O O Hf Hf O Hf O Hf O O O O O Hf Hf O O O O O Hf O O O O Hf Hf O Hf O O O O O O O Hf Hf O O O O O O W O W O Ce O O O O Ce O O Ce Ce O O W O W O O O", "tags": "1111100110011010000000000111011101111111110010011001101101101011000000012121111111212112121212121221222211211111112122222122211122122111222212221111111111111111111111111111", "positions_angstrom": [[1.291, 9.551, 11.059], [4.79, 5.421, 11.168], [0.029, 10.462, 11.675], [2.223, 6.43, 11.957], [4.218, 0.168, 10.327], [8.188, 0.898, 6.696], [1.486, 5.811, 5.047], [3.815, 10.475, 11.901], [0.747, 8.116, 10.624], [5.612, 6.841, 7.044], [10.018, 4.666, 8.306], [3.219, 1.231, 12.763], [8.556, 5.795, 13.675], [2.063, 1.444, 7.667], [8.841, 9.482, 10.11], [3.98, 1.221, 5.718], [5.26, 0.381, 6.289], [0.76, 6.857, 7.362], [5.217, 0.581, 7.89], [10.128, 4.132, 5.8], [8.543, 2.496, 7.023], [6.962, 6.324, 7.842], [1.515, 7.2, 5.956], [6.756, 0.891, 5.884], [4.861, 9.972, 8.998], [0.944, 6.564, 10.966], [7.508, 2.508, 11.963], [5.898, 0.438, 13.821], [9.312, 0.175, 5.722], [4.68, 8.827, 16.235], [2.956, 5.288, 14.194], [10.032, 6.042, 11.536], [3.102, 7.544, 6.17], [2.758, 10.278, 14.96], [5.119, 10.0, 12.726], [2.599, 9.386, 11.962], [6.249, 9.353, 9.587], [8.677, 4.26, 14.129], [1.744, 10.367, 9.745], [10.2, 1.315, 9.358], [6.438, 5.452, 9.108], [3.135, 9.298, 16.218], [1.259, 4.335, 5.76], [4.125, 8.691, 8.305], [1.443, 5.738, 9.67], [7.865, 5.227, 6.977], [2.407, 1.551, 6.037], [5.045, 4.185, 13.347], [8.653, 6.568, 12.257], [0.943, 5.465, 8.184], [9.067, 4.085, 7.055], [7.72, 9.17, 8.982], [4.867, 1.25, 14.779], [0.387, 9.993, 7.586], [9.428, 0.443, 10.516], [6.643, 1.628, 12.982], [1.448, 0.438, 5.341], [8.304, 1.407, 11.087], [2.561, 3.71, 11.87], [7.754, 7.709, 8.275], [6.705, 3.546, 11.009], [8.077, 10.421, 8.041], [6.319, 5.111, 10.684], [3.253, 1.233, 14.428], [0.643, 8.482, 5.404], [5.111, 9.277, 5.965], [0.287, 9.986, 5.963], [4.492, 8.036, 6.848], [2.027, 2.975, 5.303], [0.948, 0.635, 8.587], [1.867, 4.512, 7.264], [2.438, 2.436, 15.098], [8.566, 9.69, 23.414], [1.448, 4.293, 19.571], [4.685, 9.683, 24.901], [7.329, 3.987, 15.104], [10.272, 0.96, 20.826], [4.553, 4.065, 16.249], [6.454, 0.943, 19.308], [2.339, 6.303, 19.446], [8.852, 6.141, 21.286], [5.036, 7.894, 20.775], [0.732, 0.929, 24.511], [2.471, 9.618, 19.466], [7.451, 0.941, 23.131], [6.594, 4.37, 19.332], [2.58, 5.63, 17.573], [5.983, 0.936, 24.525], [7.641, 6.228, 19.493], [3.323, 6.174, 23.42], [3.65, 9.635, 21.251], [1.876, 9.676, 24.939], [3.678, 7.935, 19.298], [4.686, 6.178, 24.902], [8.89, 2.74, 21.117], [1.878, 6.174, 24.939], [1.189, 7.952, 19.225], [7.131, 6.19, 24.953], [1.881, 2.675, 24.938], [0.884, 6.244, 21.002], [4.736, 4.434, 22.937], [0.734, 7.927, 24.516], [4.732, 0.931, 22.939], [0.733, 4.427, 24.515], [9.193, 4.649, 17.104], [0.997, 2.653, 21.276], [4.689, 2.686, 24.894], [0.47, 3.338, 17.262], [7.575, 2.595, 19.495], [10.286, 7.995, 20.796], [9.852, 4.084, 15.166], [5.086, 0.857, 20.857], [6.392, 7.911, 19.076], [10.317, 4.522, 20.873], [9.978, 0.941, 22.928], [6.085, 2.643, 21.114], [9.983, 7.935, 22.932], [4.736, 7.926, 22.942], [9.936, 9.69, 24.886], [5.982, 4.436, 24.527], [8.569, 6.19, 23.42], [3.616, 6.043, 21.106], [7.454, 7.938, 23.134], [7.132, 2.688, 24.947], [7.128, 9.688, 24.944], [8.895, 9.759, 21.271], [5.08, 4.39, 20.77], [1.142, 1.412, 19.148], [2.205, 0.926, 23.123], [9.937, 6.185, 24.893], [6.169, 9.604, 20.994], [8.567, 2.691, 23.416], [3.322, 9.677, 23.422], [0.918, 9.804, 20.857], [7.631, 9.645, 19.493], [6.939, 9.974, 14.572], [9.98, 4.438, 22.931], [2.209, 7.925, 23.13], [7.453, 4.443, 23.136], [2.205, 4.426, 23.125], [9.04, 0.848, 19.219], [9.939, 2.686, 24.888], [5.984, 7.934, 24.529], [3.321, 2.678, 23.417], [5.738, 6.384, 15.1], [3.782, 3.739, 19.23], [0.035, 9.434, 17.149], [8.615, 3.303, 12.839], [0.032, 6.295, 16.604], [8.806, 8.193, 15.551], [3.393, 5.057, 12.443], [7.369, 6.093, 11.401], [0.204, 8.048, 16.052], [9.603, 0.82, 15.174], [10.044, 1.316, 17.118], [8.904, 7.952, 19.389], [3.538, 2.733, 21.396], [7.759, 6.064, 17.394], [8.596, 8.136, 12.52], [2.05, 4.366, 16.091], [6.139, 6.185, 20.974], [7.598, 9.74, 17.474], [9.06, 9.713, 13.874], [6.708, 8.226, 16.494], [9.28, 4.798, 19.159], [2.099, 8.017, 16.118], [5.6, 4.652, 14.992], [2.722, 10.064, 17.568], [2.394, 2.672, 19.9], [0.396, 8.606, 14.318], [8.331, 2.831, 17.568], [3.518, 1.065, 19.585]]}, "structure_after_r2SCAN": {"cell_angstrom": [10.5, 10.5, 30.0], "elements": "Si O O O O Si O Si O O O O O O O O Si O O O O Si Si O Si Si Si Si O O O O O O O O O Si O O O Si Si O O O Si O Si Si Si Si O O Si O O O O O O O Si Si O O Si Si O Si O O Hf O O O Hf O O Hf O Hf Hf Hf O O O Hf Hf Hf O O O O O O O O O O O Hf O Hf Hf O O O Hf Hf O Hf O Hf O O O O O Hf Hf O O O O O Hf O O O O Hf Hf O Hf O O O O O O O Hf Hf O O O O O O W O W O Ce O O O O Ce O O Ce Ce O O W O W O O O", "tags": "1111100110011010000000000111011101111111110010011001101101101011000000012121111111212112121212121221222211211111112122222122211122122111222212221111111111111111111111111111", "positions_angstrom": [[1.439, 9.515, 11.042], [5.205, 5.538, 11.36], [0.156, 10.381, 11.678], [2.584, 6.384, 11.876], [4.281, 0.187, 10.355], [8.188, 0.898, 6.696], [1.486, 5.811, 5.047], [3.978, 10.475, 11.959], [0.935, 8.045, 10.672], [5.612, 6.841, 7.044], [10.018, 4.666, 8.306], [3.41, 1.169, 12.922], [8.598, 5.599, 13.633], [2.063, 1.444, 7.667], [8.872, 9.436, 10.121], [3.98, 1.221, 5.718], [5.26, 0.381, 6.289], [0.76, 6.857, 7.362], [5.217, 0.581, 7.89], [10.128, 4.132, 5.8], [8.543, 2.496, 7.023], [6.962, 6.324, 7.842], [1.515, 7.2, 5.956], [6.756, 0.891, 5.884], [4.861, 9.972, 8.998], [1.209, 6.502, 11.019], [7.749, 2.528, 12.027], [6.176, 0.476, 13.752], [9.312, 0.175, 5.722], [5.19, 8.777, 16.309], [3.243, 5.336, 14.255], [10.404, 5.936, 11.778], [3.102, 7.544, 6.17], [3.124, 10.2, 15.153], [5.334, 10.0, 12.719], [2.741, 9.405, 11.965], [6.259, 9.35, 9.572], [8.997, 4.146, 14.227], [1.795, 10.325, 9.695], [10.225, 1.283, 9.404], [6.518, 5.462, 9.138], [3.635, 9.203, 16.353], [1.259, 4.335, 5.76], [4.125, 8.691, 8.305], [1.511, 5.689, 9.656], [7.865, 5.227, 6.977], [2.407, 1.551, 6.037], [5.439, 4.321, 13.523], [8.964, 6.502, 12.328], [0.943, 5.465, 8.184], [9.067, 4.085, 7.055], [7.737, 9.165, 8.989], [5.191, 1.172, 14.844], [0.387, 9.993, 7.586], [9.51, 0.361, 10.568], [6.636, 1.788, 12.892], [1.448, 0.438, 5.341], [8.426, 1.326, 11.192], [3.06, 3.685, 11.98], [7.754, 7.709, 8.275], [7.132, 3.678, 11.069], [8.077, 10.421, 8.041], [6.667, 5.21, 10.726], [3.568, 1.158, 14.579], [0.643, 8.482, 5.404], [5.111, 9.277, 5.965], [0.287, 9.986, 5.963], [4.492, 8.036, 6.848], [2.027, 2.975, 5.303], [0.948, 0.635, 8.587], [1.867, 4.512, 7.264], [2.781, 2.356, 15.292], [9.308, 9.548, 23.608], [2.06, 4.141, 19.734], [5.427, 9.541, 25.094], [7.739, 3.808, 15.294], [10.952, 0.828, 21.001], [4.94, 3.907, 16.343], [7.096, 0.815, 19.496], [3.025, 6.129, 19.657], [9.563, 5.999, 21.47], [5.726, 7.762, 20.979], [1.473, 0.786, 24.705], [3.167, 9.425, 19.643], [8.192, 0.799, 23.325], [7.264, 4.234, 19.539], [3.17, 5.547, 17.755], [6.724, 0.794, 24.719], [8.31, 6.093, 19.701], [4.065, 6.032, 23.614], [4.36, 9.487, 21.431], [2.618, 9.534, 25.132], [4.373, 7.77, 19.476], [5.427, 6.036, 25.096], [9.623, 2.61, 21.282], [2.619, 6.031, 25.133], [1.874, 7.784, 19.42], [7.872, 6.048, 25.146], [2.622, 2.533, 25.132], [1.58, 6.1, 21.199], [5.477, 4.292, 23.131], [1.475, 7.785, 24.71], [5.473, 0.789, 23.133], [1.474, 4.284, 24.708], [9.705, 4.526, 17.236], [1.763, 2.485, 21.515], [5.43, 2.544, 25.088], [0.971, 3.321, 17.323], [8.242, 2.449, 19.692], [10.982, 7.86, 20.972], [10.24, 4.163, 15.2], [5.75, 0.739, 21.044], [7.048, 7.782, 19.271], [10.964, 4.406, 21.039], [10.72, 0.798, 23.121], [6.813, 2.5, 21.309], [10.724, 7.793, 23.126], [5.477, 7.784, 23.136], [10.677, 9.548, 25.079], [6.724, 4.294, 24.721], [9.31, 6.048, 23.614], [4.328, 5.915, 21.321], [8.195, 7.796, 23.328], [7.873, 2.545, 25.141], [7.87, 9.545, 25.138], [9.613, 9.637, 21.453], [5.781, 4.253, 20.986], [1.748, 1.407, 19.288], [2.946, 0.784, 23.317], [10.678, 6.042, 25.087], [6.869, 9.479, 21.191], [9.308, 2.548, 23.61], [4.063, 9.535, 23.615], [1.618, 9.69, 20.99], [8.302, 9.526, 19.685], [7.392, 10.144, 14.385], [10.722, 4.296, 23.125], [2.951, 7.783, 23.324], [8.195, 4.301, 23.33], [2.947, 4.284, 23.319], [9.687, 0.711, 19.399], [10.68, 2.544, 25.081], [6.726, 7.791, 24.723], [4.063, 2.536, 23.61], [6.194, 6.276, 15.468], [4.432, 3.684, 19.469], [0.544, 9.292, 17.341], [8.922, 3.092, 13.006], [0.564, 6.183, 16.758], [9.269, 8.102, 15.744], [3.769, 5.105, 12.541], [7.802, 6.232, 11.232], [0.698, 7.938, 16.201], [10.138, 0.74, 15.404], [10.696, 1.205, 17.278], [9.567, 7.821, 19.589], [4.289, 2.579, 21.58], [8.306, 5.954, 17.594], [9.003, 8.048, 12.702], [2.513, 4.376, 16.219], [6.849, 6.061, 21.188], [8.127, 9.608, 17.666], [9.487, 9.623, 14.057], [7.192, 8.042, 16.813], [9.914, 4.687, 19.312], [2.596, 7.919, 16.258], [6.05, 4.565, 15.183], [3.276, 9.928, 17.75], [3.054, 2.551, 20.106], [0.845, 8.484, 14.462], [8.946, 2.69, 17.74], [4.135, 0.933, 19.78]]}, "run_times": ["melt and quench of 2 cells with the learned potential PET-MAD, 64 runs (172 atoms): 3,196 to 5,453 s each on 4 vCPUs (AMD EPYC).", "r²SCAN relaxation, 128 runs (172 atoms): 432 to 8,788 s each on 16 vCPUs (AMD EPYC, Intel Xeon).", "HSE06 single point, 4 runs (172 atoms): 599 to 1,943 s each on 16 vCPUs (AMD EPYC, Intel Xeon)."]}